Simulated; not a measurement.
{"formula": "BaCu3Si2", "space_group": "C2/m", "property": "orbital make-up of the electronic states", "method": {"name": "r²SCAN, with Löwdin's projections of the states", "program": "our DFT code", "known_error": "In our tests on 61 crystals, our DFT code and VASP agreed within 0.05 eV on a centre and 1 point on a share nine times in ten, but another choice of orbitals often changes a share by 10 to 60% of itself, and typically moves a centre by 0.1 eV, or by 0.3 for an early metal's d and 0.7 for a metal's p."}, "notes": ["Our DFT code projects the states on free atoms' orbitals, made orthogonal by Löwdin's method, and our own script averages over energy, so counts and shares are approximate.", "A shell's centre is the mean energy of the middle 80% of its filled states, over all its element's atoms, and its marks are the means around their 10% and 90% points. Its count includes its share of the bonds, so a formally empty shell has one too.", "Energies are from the Fermi level, and states are counted down to −12 eV, or −17 for Ba 5p and Si 3p. A shell may have gaps between its marks, so its centre is a mean and needn't be a level. Weight in a distant band can pull a mark far out, and the centre too.", "Densities of states are of both spins, and are converged to about 5%, except beside narrow peaks and in dips. Those at the Fermi level are averaged over about 0.1 eV, so beside a steep edge they take in its tail.", "The rest of the states lies in shells that aren't named, such as most elements' outer s, or in no orbital, as between the atoms. Most metals' empty p shells aren't projected on, so their neighbours' counts and shares take in part of that weight.", "The empty d shell of Ba is projected on for the shares, and not for the counts.", "The d shell of Ba is wide enough to take in part of the neighbours' states, so its weight at the Fermi level can be too high.", "These states are calculated without spin–orbit coupling, which would split Ba 5p."], "structure": {"cell": {"a": 16.91, "b": 4.009, "c": 6.75, "beta": 96.98}, "sites": [["Ba", "4i", 0.0898, 0, 0.2135], ["Cu", "4i", 0.1176, 0, 0.7172], ["Cu", "4i", 0.2942, 0, 0.0868], ["Cu", "4i", 0.3015, 0, 0.4428], ["Si", "4i", 0.2546, 0, 0.7493], ["Si", "4i", 0.4424, 0, 0.371]], "relaxed_in": "r²SCAN", "starting_structure": "a calculated one from the Alexandria database"}, "values": {"filled_shells": {"Ba 5p": {"electrons_per_atom": 6.0, "centre_eV": -13.71, "lower_mark_eV": -14.0, "upper_mark_eV": -13.0}, "Cu 3d": {"electrons_per_atom": 9.7, "centre_eV": -3.49, "lower_mark_eV": -4.7, "upper_mark_eV": -2.4}, "Si 3p": {"electrons_per_atom": 3.6, "centre_eV": -3.03, "lower_mark_eV": -6.4, "upper_mark_eV": -0.6}}, "states_at_the_fermi_level_per_eV_per_atom": 0.33, "mean_states_per_eV_per_atom_in_ranges_from_the_fermi_level": {"−1.5 to 0 eV": 0.46, "−0.3 to 0 eV": 0.37, "0 to 0.3 eV": 0.33, "0 to 1.5 eV": 0.31}, "shares_at_the_fermi_level_percent": {"Si 3p": 45, "Cu 3d": 18, "Ba 5d": 18, "the rest": 19}, "states_at_the_fermi_level_per_eV_per_atom_of_its_element": {"Ba 5d": 0.36, "Cu 3d": 0.12, "Si 3p": 0.45}}, "ground_state": {"method": "r²SCAN", "program": "our DFT code", "energy_above_hull_meV_per_atom": 66, "magnetic_order": "none"}, "notes_on_the_results": {"notes": ["Within 1.5 eV of the Fermi level the density of states, per eV and atom and averaged over about 0.1 eV, is highest (0.66) at −1.10 eV. Within 1.5 eV of the Fermi level it is lowest (0.22) at +0.85 eV."]}, "run_times": {"this_property": ["Our DFT code, r²SCAN single point with density of states, 2 runs (12 atoms, 486 k-points, 2,890-point k-mesh for the density of states): 90 s to 2.0 min each on 16 vCPUs (Intel Xeon).", "Of these, the runs added for the analysis of the shells (methods run: r²SCAN) used 33 vCPU-minutes.", "Of these, the runs added for the analysis of the Fermi level (methods run: r²SCAN) used 24 vCPU-minutes.", "A calculation may also rest on runs that weren't added for it."]}}